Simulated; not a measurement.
{"formula": "V3Mo(PO4)6", "space_group": "P1", "property": "effective masses", "method": {"name": "r²SCAN+U without spin–orbit coupling or phonons, as the bare bands' conductivity masses, averaged over each edge's carriers at 300 K", "program": "The DFT code and BoltzTraP2 26.3.1"}, "notes": ["A carrier's mass is the harmonic mean over directions.", "The distance to the next band is the least at one k-point, among the states within 0.1 eV of the edge.", "A density-of-states mass is that of one band with both spins which would hold as many carriers.", "The moments are held in their order, which a real crystal may have lost at 300 K. Another order, even of nearly the same energy, can halve or double a heavy mass.", "These masses can depend strongly on the U, and with the same U two codes differed by a quarter in one of our tests. Real carriers in such a crystal may hop as small polarons, which are left out.", "Coordinates of k are in the reciprocal axes of the conventional cell.", "The remaining notes are on the crystal's structure and ground state.", "The gap in r²SCAN+U may be too narrow, but a U on Mo or W can also open a gap in a crystal that is really a metal.", "r²SCAN+U can choose the wrong magnetic order, or give one to a crystal that really has none.", "A U can give moments to a compound with one d electron that really has none, as it does the metal SrVO₃, and VO₂, whose ions really pair.", "With a U, an order of the d orbitals can distort a crystal far more than it really does."], "caution": "Some of these results are doubtful; see the notes after them.", "structure": {"cell": {"a": 8.342, "b": 8.363, "c": 8.672, "alpha": 90.19, "beta": 118.56, "gamma": 119.85}, "sites": [["V", "1a", 0, 0, 0], ["V", "1a", 0.006, 0.5035, 0.5094], ["V", "1a", 0.5623, 0.7744, 0.3469], ["Mo", "1a", 0.5726, 0.2789, 0.8537], ["P", "1a", 0.0565, 0.881, 0.6749], ["P", "1a", 0.0698, 0.6706, 0.1798], ["P", "1a", 0.5015, 0.3881, 0.1816], ["P", "1a", 0.5022, 0.6181, 0.678], ["P", "1a", 0.7803, 0.1027, 0.1784], ["P", "1a", 0.8012, 0.1719, 0.6821], ["O", "1a", 0.0195, 0.8215, 0.1393], ["O", "1a", 0.0375, 0.8873, 0.8419], ["O", "1a", 0.0857, 0.6389, 0.3606], ["O", "1a", 0.1029, 0.7251, 0.6626], ["O", "1a", 0.2353, 0.0732, 0.6882], ["O", "1a", 0.2782, 0.5453, 0.6534], ["O", "1a", 0.2997, 0.7477, 0.2128], ["O", "1a", 0.3168, 0.1913, 0.1592], ["O", "1a", 0.4565, 0.5435, 0.1999], ["O", "1a", 0.4736, 0.6408, 0.4931], ["O", "1a", 0.5257, 0.392, 0.0184], ["O", "1a", 0.5477, 0.4622, 0.7144], ["O", "1a", 0.6019, 0.1089, 0.011], ["O", "1a", 0.6199, 0.156, 0.7001], ["O", "1a", 0.6572, 0.9071, 0.2074], ["O", "1a", 0.6779, 0.8093, 0.8329], ["O", "1a", 0.684, 0.0086, 0.509], ["O", "1a", 0.7201, 0.4469, 0.3594], ["O", "1a", 0.8356, 0.8089, 0.4953], ["O", "1a", 0.908, 0.2696, 0.3509], ["O", "1a", 0.9078, 0.4789, 0.0248], ["O", "1a", 0.9197, 0.3662, 0.6498], ["O", "1a", 0.945, 0.1049, 0.1426], ["O", "1a", 0.9777, 0.1701, 0.8529]], "relaxed_in": "r²SCAN+U (U = 1 eV on V and 2.7 eV on Mo)", "starting_structure": "a guess, made by putting other elements into a known structure and scaling its cell"}, "values": {"electron_mass_mₑ": 9.4, "electron_masses_by_direction_mₑ": {"at 9° from b": 5.9, "at 7° from [10−1]": 9.2, "at 25° from the normal to the bc plane": 24}, "electron_density_of_states_mass_mₑ": 6.1, "effective_density_of_conduction_states_at_300_K_per_cm3": 3.8e+20, "conduction_bottom_at": "Γ", "distance_to_the_next_conduction_band_of_its_spin_eV": 0.01, "distance_to_the_conduction_bottom_of_the_other_spin_eV": 0.19, "hole_mass_mₑ": 11, "hole_masses_by_direction_mₑ": {"at 7° from [110]": 6.0, "at 9° from [1−1−1]": 14, "at 18° from the normal to the ab plane": 20}, "hole_density_of_states_mass_mₑ": 5.7, "effective_density_of_valence_states_at_300_K_per_cm3": 3.4e+20, "valence_top_at": "zone-boundary point k = (0.5, 0, 0)", "distance_to_the_next_valence_band_of_its_spin_eV": 0.02, "distance_to_the_valence_top_of_the_other_spin_eV": 1.27}, "ground_state": {"method": "r²SCAN+U", "program": "dft", "energy_above_hull_meV_per_atom": 29, "magnetic_order": "ferromagnetic"}, "notes_on_the_results": {"notes": ["HSE06 puts the valence top at zone-boundary point k = (0.5, 0, −0.5), so the holes' masses may differ from these.", "The real crystal may be a metal, without these band edges.", "The remaining notes are on the crystal's structure and ground state.", "The crystal's relaxation began in space group R3 with 34 atoms in the primitive cell, and didn't keep that symmetry.", "Started from a learned potential's guess instead, DFT relaxes the crystal into another form, with space group P1 and 13.03 Å³ per atom, which is 12 meV per atom lower, and which the energy above the hull doesn't count."], "on_the_method": {"known_error": "We have no test on magnets or on bands as narrow as its electrons' and holes', whose masses depend strongly on the functional and the U, and whose real carriers often hop as small polarons."}}, "run_times": {"this_property": ["r²SCAN+U single point with band energies, 5 runs (34 atoms, 192 k-points, spin-polarised): from 1.9 min (bands at 1 k-point) to 5.1 min (bands at 320 k-points) on 16 vCPUs, summing to 19 min.", "BoltzTraP2, band interpolation and Boltzmann transport (34 atoms, 14 bands, 334 irreducible k-points): 4 s on 4 vCPUs (AMD EPYC).", "Together these used 5.1 vCPU-hours."]}}